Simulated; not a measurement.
{"formula": "PdZn", "space_group": "P4/mmm", "property": "electric field gradients and quadrupole couplings", "method": {"name": "r²SCAN", "program": "dft", "known_error": "In our tests on 74 crystals, 83 quadrupole couplings of various elements lay typically 10% from the measured ones, and within 25% four times in five, though small ones can be far off."}, "notes": ["The gradients are for atoms at rest. Vzz is the tensor's principal value of largest size. A coupling is the size of eQVzz/h, for the isotope's tabulated quadrupole moment Q (Stone, IAEA, INDC(NDS)-0833, 2021)."], "caution": "The crystal's structure or ground state is in some doubt; see the notes after the results.", "structure": {"cell": {"a": 2.885, "c": 3.346}, "sites": [["Pd", "1a", 0, 0, 0], ["Zn", "1d", 0.5, 0.5, 0.5]], "relaxed_in": "r²SCAN", "starting_structure": "a measured one from the Crystallography Open Database"}, "values": {"sites": {"Pd": {"Vzz_1e21_V_per_m2": null}, "Zn": {"Vzz_1e21_V_per_m2": -1.87, "asymmetry": 0.0, "Vzz_axis": "along c", "isotope": "67Zn", "quadrupole_coupling_size_MHz": 5.52, "highest_NQR_line_MHz": 1.66}}}, "ground_state": {"method": "r²SCAN", "program": "dft", "energy_above_hull_meV_per_atom": 0, "magnetic_order": "none"}, "notes_on_the_results": {"notes": ["In 10²¹ V/m², Vzz comes out as +4.63 (asymmetry 0.00) at Pd. That isn't given as a value, since it's what is left of large parts that cancel, on which our codes have disagreed.", "The remaining notes are on the crystal's structure and ground state.", "Learned potentials relaxed some other structures of this formula and put them higher, and DFT didn't calculate them, so one may still be lower."]}, "run_times": {"this_property": ["r²SCAN single point with electric field gradients, 2 runs (2 atoms): 9 s (13,328 k-points) and 19 s (34,992 k-points) on 4 vCPUs (AMD EPYC)."]}}